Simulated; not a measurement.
{"formula": "VPd6Cu5", "space_group": "Cmmm", "property": "Bader charges", "method": {"name": "r²SCAN, with Bader's analysis of the density", "program": "our DFT code", "known_error": "In our tests on over 100 crystals, our DFT code's and VASP's mean charges of an element differed by 0.01 e in the median, and by about 0.3 e at most, in perchlorates, where our DFT code's match a calculation with all the electrons."}, "notes": ["Sites are numbered by element in the order of the structure's list, and are given only where an element's atoms differ by 0.05 e or more.", "A Bader charge is not an oxidation state: in a salt it's usually smaller, and in an alloy it also counts how the atoms share the space.", "Our own script averages the atoms' charges, and gives any maximum of the density on a bond between two like atoms of a non-metal or metalloid to those atoms.", "Electrons between the atoms, as in an electride, count as an atom's unless the density has a maximum there.", "The remaining notes are on the crystal's structure and ground state.", "r²SCAN can give a metal moments that are too large, or that the real one lacks, and can choose the wrong order."], "values": {"mean_charges_e": {"V": 1.31, "Pd": -0.38, "Cu": 0.2}, "charges_of_unlike_sites_e": {"Pd1": -0.43, "Pd2": -0.36, "Cu1": 0.22, "Cu2": 0.16, "Cu3": 0.22}, "mean_basin_volumes_Å3": {"V": 9.6, "Pd": 15.9, "Cu": 11.2}}, "structure": {"cell": {"a": 3.985, "b": 11.954, "c": 6.762}, "sites": [["V", "2a", 0, 0, 0], ["Pd", "4l", 0, 0.5, 0.2472], ["Pd", "8n", 0, 0.1663, 0.2506], ["Cu", "2d", 0, 0, 0.5], ["Cu", "4i", 0, 0.332, 0], ["Cu", "4j", 0, 0.3349, 0.5]], "relaxed_in": "r²SCAN", "starting_structure": "a calculated one from the Alexandria database"}, "ground_state": {"method": "r²SCAN", "program": "our DFT code", "energy_above_hull_meV_per_atom": 0, "magnetic_order": "antiferromagnetic"}, "run_times": {"this_property": ["Our DFT code, r²SCAN single point with Bader charges (24 atoms, 270 k-points, spin-polarised): 2.0 min on 16 vCPUs (AMD EPYC)."]}}